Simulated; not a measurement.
{"formula": "Cs2RbAl3F12", "space_group": "R-3m", "property": "refractive index and optical absorption", "method": {"name": "r²SCAN by independent particles, moved to HSE06's gap, without excitons, local fields, phonons or spin–orbit coupling", "program": "dft", "known_error": "In our tests on 54 crystals with direct gaps over 1.2 eV, it missed the refractive index measured below the gap by 3% on average, while Abbe numbers were about a quarter too high, and absorption near the edge was often only half the measured."}, "notes": ["The onsets rest on HSE06's gap, which is too narrow in such halides, and leave out excitons, which lower a real edge and so take back part of that error. In our tests on five, that gap lay from 1.5 eV under the measured edge of absorption to 0.3 above it.", "The remaining notes are on the crystal's structure and ground state.", "The gap of a halide in r²SCAN is typically 25 to 35% too narrow, by our tests."], "values": {"refractive_index_at_long_wavelengths": 1.43, "electronic_permittivity": 2.05, "refractive_index_at_589_nm": 1.44, "birefringence_at_long_wavelengths": 0.0, "birefringence_at_589_nm": 0.0, "abbe_number": 110, "onset_of_direct_absorption_at_1_per_μm_eV": 9.39, "onset_above_band_gap_eV": 0.1, "onset_of_direct_absorption_at_10_per_μm_eV": 10.6, "direct_absorption_at_589_nm_per_μm": 0, "efficiency_of_an_ideal_solar_cell_0.5_μm_thick_by_direct_absorption_percent": 0.0}, "structure": {"cell": {"a": 7.08, "c": 19.036}, "sites": [["Cs", "6c", 0, 0, 0.3829], ["Rb", "3a", 0, 0, 0], ["Al", "9d", 0.5, 0, 0.5], ["F", "18h", 0.1243, 0.8757, 0.1559], ["F", "18h", 0.1463, 0.8537, 0.7424]], "relaxed_in": "r²SCAN", "starting_structure": "a calculated one from the Alexandria database"}, "ground_state": {"method": "r²SCAN", "program": "dft", "energy_above_hull_meV_per_atom": 0, "magnetic_order": "none"}, "notes_on_the_results": {"notes": ["Every transition is moved up by 1.28 eV, which makes the least direct gap 9.34 eV, as in HSE06. The band gap in HSE06 is 9.29 eV, and without phonons nothing is absorbed between the two.", "The transition across r²SCAN's least direct gap, at Γ, is allowed: its Kane energy 2|p|²/m is 2.73 eV, as a mean over polarisations (4.1 across c and 0.00 along c). That is summed over the 4 transitions within about 0.03 eV of the lowest.", "Some polarisation reaches 1 per μm at 9.36 eV, and at 9.94 eV all of them do, a spread of 0.58 eV. By axis, it is first reached at 9.36 eV across c and 9.94 eV along c.", "Up to 16 eV, the mean ε₂, smoothed by 0.1 eV, has peaks of 1.3 at 13.0 eV and 4.1 at 15.6 eV."]}, "run_times": {"this_property": ["HSE06 single point with band energies (18 atoms, 25 k-points, bands at 4 k-points): 10 s on 16 vCPUs (AMD EPYC).", "r²SCAN single point with independent-particle optics (18 atoms, 4×4×4 k-mesh, 130 bands, k·p interpolation between the k-points): 74 s on 4 vCPUs (Intel Xeon).", "r²SCAN single point with independent-particle optics (18 atoms, 4×4×4 k-mesh, 1 k-point for the optics, 47 empty bands): 17 s on 4 vCPUs (Intel Xeon).", "Together these used 8.7 vCPU-minutes."]}}